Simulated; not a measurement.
{"formula": "Ru2MoAl", "space_group": "P4/mmm", "property": "relaxed structure and formation energy", "method": {"name": "r²SCAN", "program": "dft", "known_error": "On alloys and other crystals with few anions or none in our tests, it missed measured formation enthalpies by 0.05 eV per atom and volumes by 1.5% on average. Its competing phases and elements may have used any of our builds. Put on one zero, their energies agreed within 0.13 meV per atom in nine of ten, but about one magnetic run in fifty ended in another state."}, "notes": ["A learned potential took the relaxation's first steps, and DFT finished it. No distortion of lower symmetry was looked for, except any that an order of spins or orbitals brings, so the crystal may be unstable against one.", "The hull is built from a list of measured and predicted phases of these elements, in the same method. Most of those were relaxed by a learned potential and then loosely by DFT, which in a few left the potential's cell as it was.", "In our tests the cohesive energies of 22 transition metals missed by 0.4 eV per atom on average, and a compound carries its elements' errors in proportion.", "The states at the Fermi level are averaged over about 0.1 eV.", "The formation energy is relative to hcp Ru, bcc Mo and fcc Al."], "structure": {"cell": {"a": 2.978, "c": 6.272}, "sites": [["Ru", "2g", 0, 0, 0.2606], ["Mo", "1c", 0.5, 0.5, 0], ["Al", "1d", 0.5, 0.5, 0.5]], "relaxed_in": "r²SCAN", "before_relaxation": {"source": "a calculated one from the Open Quantum Materials Database", "space_group": "P4/mmm", "cell": {"a": 3.001, "c": 6.32}, "sites": [["Ru", "2g", 0, 0, 0.261], ["Mo", "1c", 0.5, 0.5, 0], ["Al", "1d", 0.5, 0.5, 0.5]]}}, "values": {"formation_energy_eV_per_atom": -0.399, "energy_above_hull_meV_per_atom": 35, "cohesive_energy_eV_per_atom": 5.85, "band_gap_eV": 0.0, "states_at_fermi_level_per_eV_per_atom": 0.55, "unenhanced_sommerfeld_coefficient_mJ_per_K2_per_mol_of_atoms": 1.29, "density_g_per_cm3": 9.71, "volume_Å3_per_atom": 13.9, "magnetic_order": "none", "dimensions_of_bonding": 3, "is_polar": false, "nearest_neighbours_Å": {"Ru–Al": 2.59, "Ru–Mo": 2.67}, "neighbours": {"Ru": "4 Al at 2.59 Å, 4 Mo at 2.67 Å and 5 Ru (4 at 2.98 and 1 at 3.00 Å)", "Mo": "8 Ru at 2.67 Å and 4 Mo at 2.98 Å", "Al": "8 Ru at 2.59 Å and 4 Al at 2.98 Å"}, "shortest_distances_of_other_pairs_Å": {"Mo–Al": 3.14}, "lowest_mixture_of_other_formulas": [{"formula": "MoRu4Al3", "space_group": "P4/mmm", "share_of_atoms": 0.667, "formation_energy_eV_per_atom": -0.634, "structure_is_from": "Alexandria"}, {"formula": "MoRu3", "space_group": "P6_3/mmc", "share_of_atoms": 0.222, "formation_energy_eV_per_atom": -0.05, "structure_is_from": "the Materials Project"}, {"formula": "Mo", "share_of_atoms": 0.111}], "energy_above_that_mixture_meV_per_atom": 35}, "notes_on_the_results": {"notes": ["Another structure of this formula, one built by analogy with a form of Ru₂CrAl, in space group Fm-3m, lies 44 meV per atom above the crystal.", "No lower state came from starting with parallel or opposed spins."]}, "run_times": {"relaxation_and_ground_state": ["The learned potential PET-MAD, first guess at the structure, which DFT may not use (4 atoms): 10 s on 4 vCPUs (Intel Xeon).", "r²SCAN single point, 9 runs: from 4 s (4 atoms, 576 k-points, light settings) to 15 s (8 atoms, 288 k-points, spin-polarised, light settings) on 4 vCPUs (AMD EPYC), summing to 83 s.", "r²SCAN relaxation (4 atoms, 648 k-points, 6 steps): 9 s on 4 vCPUs (AMD EPYC).", "r²SCAN relaxation (4 atoms, 3,872 k-points, 5 steps): 11 s on 16 vCPUs (AMD EPYC).", "r²SCAN single point with band energies (4 atoms, 784 k-points, bands at 337 k-points): 9 s on 4 vCPUs (AMD EPYC).", "Together these used 10 vCPU-minutes."]}}